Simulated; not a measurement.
{"series": "A radical breaks one of a surface atom's bonds (the etchant: H; the surface: Si₀.₅Ge₀.₅(100)-(2×1), with one H on each dimer atom; the site: 2; the atom's end groups: H; the atom's bonds to the solid: 3; the atom that the radical attacks: the reacting one; the kind of bond: one to the solid)", "what_changes": "the bond", "about": "These values are gathered from the members' own records, and the series may have further members that aren't given here. A pair of members is compared in the methods that have both. The methods disagree on it if two put it in opposite orders, each by more than any stated margin, and it's otherwise too close to tell if one is within that margin. Signs are counted likewise. A percentage is null where the mean size is within the margin. Agreement between methods doesn't show that they're right.", "quantities": [{"quantity": "the largest rise on the whole way from the reactants to the products, any desorption included, in eV", "methods_and_checks": ["Plane-wave PAW DFT on slabs in VASP 6.6.1, with no zero-point terms. A learned potential proposed the structures, r²SCAN+rVV10 converged them, and any other method is a single point on those. For five abstractions of H from silanes and germane by H or Br atoms in the gas, whose measured activation energies are 0.03 to 0.22 eV, r²SCAN+rVV10 and HSE06-D3(BJ) gave no barrier, and CCSD(T) on r²SCAN+rVV10's paths was 67% too low, so all missed our mark. The highest step of one atom's removal didn't predict the measured activation energies of eight whole etches of Si and SiO₂, and missed our mark. Three of those, all by halogens or their atoms, had a stage for which no path to a stable product was found, and the other five were off by 0.8 eV on average (about 80%). These checks, and any counts of repeated searches, are from calculations in our DFT code, another code. The quickest 26 of 28 steps that were searched afresh in both codes had the same sort of outcome, though in one a search found only a part of the path. Their r²SCAN+rVV10 barriers and other energies differed by a mean 0.018 eV (under 2%), and by at most 0.05 eV but for two reaction energies (0.13 and 0.28 eV), whose searches probably found different products. The other 2 weren't compared. RPBE has no dispersion term, so can put a state that dispersion binds, as it does a large adsorbed molecule, far too high. The methods' agreement is therefore also counted without it. A value “on a cluster” is a hybrid's on the slab, corrected to the named method on a cluster that is cut from it, and so isn't independent of that hybrid's."], "members": [{"member": "to *Ge (a back bond)", "note": "No saddle was found. Its own record lists a doubt.", "r²SCAN+rVV10": 0.0}, {"member": "to *Si (a back bond)", "note": "No saddle was found. Its own record lists a doubt.", "r²SCAN+rVV10": 0.0}]}, {"quantity": "the reaction energy, in eV", "methods_and_checks": ["Plane-wave PAW DFT on slabs in VASP 6.6.1, with no zero-point terms. A learned potential proposed the structures, r²SCAN+rVV10 converged them, and any other method is a single point on those. For five abstractions of H from silanes and germane by H or Br atoms in the gas, whose measured activation energies are 0.03 to 0.22 eV, r²SCAN+rVV10 and HSE06-D3(BJ) gave no barrier, and CCSD(T) on r²SCAN+rVV10's paths was 67% too low, so all missed our mark. The highest step of one atom's removal didn't predict the measured activation energies of eight whole etches of Si and SiO₂, and missed our mark. Three of those, all by halogens or their atoms, had a stage for which no path to a stable product was found, and the other five were off by 0.8 eV on average (about 80%). These checks, and any counts of repeated searches, are from calculations in our DFT code, another code. The quickest 26 of 28 steps that were searched afresh in both codes had the same sort of outcome, though in one a search found only a part of the path. Their r²SCAN+rVV10 barriers and other energies differed by a mean 0.018 eV (under 2%), and by at most 0.05 eV but for two reaction energies (0.13 and 0.28 eV), whose searches probably found different products. The other 2 weren't compared. RPBE has no dispersion term, so can put a state that dispersion binds, as it does a large adsorbed molecule, far too high. The methods' agreement is therefore also counted without it. A value “on a cluster” is a hybrid's on the slab, corrected to the named method on a cluster that is cut from it, and so isn't independent of that hybrid's."], "members": [{"member": "to *Ge (a back bond)", "note": "Its own record lists a doubt.", "r²SCAN+rVV10": -1.1, "HSE06-D3(BJ)": -1.02, "rev-vdW-DF2": -1.21, "RPBE": -1.01, "ωB97M-V on a cluster": -1.13}, {"member": "to *Si (a back bond)", "note": "Its own record lists a doubt.", "r²SCAN+rVV10": -1.03, "HSE06-D3(BJ)": -0.97, "rev-vdW-DF2": -1.11, "RPBE": -0.91, "ωB97M-V on a cluster": -1.02}], "agreement": {"margin": 0.03, "all methods but RPBE and ωB97M-V on a cluster": {"on_each_member's_sign": {"agree": 2, "disagree": 0}, "on_each_pair's_order": {"agree": 1, "disagree": 0}}, "all methods": {"on_each_member's_sign": {"agree": 2, "disagree": 0}, "on_each_pair's_order": {"agree": 1, "disagree": 0}}, "HSE06-D3(BJ) against r²SCAN+rVV10": {"on_each_member's_sign": {"agree": 2, "disagree": 0}, "on_each_pair's_order": {"agree": 1, "disagree": 0}, "mean_difference": 0.07, "mean_absolute_difference_as_percent_of_the_mean_size": 6.6, "mean_absolute_difference_in_changes_between_members_as_percent_of_their_mean_size": 28.6}, "rev-vdW-DF2 against r²SCAN+rVV10": {"on_each_member's_sign": {"agree": 2, "disagree": 0}, "on_each_pair's_order": {"agree": 1, "disagree": 0}, "mean_difference": -0.095, "mean_absolute_difference_as_percent_of_the_mean_size": 8.9, "mean_absolute_difference_in_changes_between_members_as_percent_of_their_mean_size": 42.9}, "RPBE against r²SCAN+rVV10": {"on_each_member's_sign": {"agree": 2, "disagree": 0}, "on_each_pair's_order": {"agree": 1, "disagree": 0}, "mean_difference": 0.105, "mean_absolute_difference_as_percent_of_the_mean_size": 9.9, "mean_absolute_difference_in_changes_between_members_as_percent_of_their_mean_size": 42.9}, "ωB97M-V on a cluster against r²SCAN+rVV10": {"on_each_member's_sign": {"agree": 2, "disagree": 0}, "on_each_pair's_order": {"agree": 1, "disagree": 0}, "mean_difference": -0.01, "mean_absolute_difference_as_percent_of_the_mean_size": 1.9, "mean_absolute_difference_in_changes_between_members_as_percent_of_their_mean_size": 57.1}}}]}